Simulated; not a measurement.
{"property": "binding of a point defect to a dislocation", "host": "BAs", "host_structure": "zinc-blende", "dislocation": "30° Shockley partial", "burgers_vector": "1/6⟨112⟩, 1.95 Å long", "line": "⟨110⟩", "glide_plane": "{111}", "core": "As core", "form": "glide set, with its core atoms paired along the line", "defect": "interstitial Cu", "series": ["Interstitials at the 30° Shockley partial (As core) in BAs, by defect", "Interstitial Cu at the dislocations of BAs, by dislocation"], "definition": "The defect's energy in the perfect crystal less that at its best place found at the core, each over the same cell without it, so that a positive value means attraction. The defect is defined by the atoms added and removed, and may take any shape. The main value has the Fermi level at the middle of each method's own gap, and on each side the charge that HSE06 makes stable there, among those found. The cores' own bands keep their filling.", "cell": "A periodic cell of 576 atoms, 13.5 Å long along the line, has two straight dislocations of opposite sign, joined by a ribbon of intrinsic stacking fault. Each lies 16 Å from the nearest other, and the cell was strained to cancel its mean stress, except along the line. The two cores are chemically unlike, and can carry opposite charges, which shifts each one's electrostatic potential. One dislocation takes the defect.", "method": "Plane-wave PAW DFT in our DFT code, at 0 K, with no vibrations or spin–orbit coupling. Every run has a cutoff of 330 eV (the middle of its fade, and below the program's default for many elements), with our DFT code's larger frozen core for As, and Gaussian smearing of 0.01 eV. r²SCAN relaxed the structures, at its own lattice. The values in HSE06 and a dielectric-dependent r²SCAN hybrid (10.7% exact exchange, which is 1/ε∞ in r²SCAN) are single points on those. Each supercell's energy follows our DFT code's search for lower electronic states, magnetic ones included. The reference is a perfect supercell of 576 atoms with the same length along the line. Forces are under 0.02 eV/Å, at the k-point (¼, ¼, ¼). Charged cells have Kumagai and Oba's correction, with r²SCAN's static permittivity (a mean of 9.4), and the two cells are aligned by the potential at the atoms farthest from the cores. A charge counts only where our own test finds its carriers bound to the defect, and not spread through the cell or along a core. A carrier that only a hybrid's own relaxation would trap is missed.", "search": "At the core the learned potential PET-MAD made 96 relaxations, from unlike hollows and other places and from random leaps. At each charge of the main search another learned potential relaxed 76 starts. In 64 more in all, the interstitial had changed places with a near atom. DFT relaxed 18 structures: the lowest of those, and at other charges its own lowest, and some for their likeness to the crystal's best. The perfect crystal was searched likewise, with 2 in DFT.", "known_errors": "This kind of calculation missed its small check against measurements. In Si, r²SCAN binds neutral O 44% and neutral B 90% more strongly than measured, and neutral Au 53% more weakly, though measurements average over sites. A weaker check of sites, mostly against images of nitride alloys, passed with 9 of 10: in eight cases in GaN, AlN and diamond (four from one experiment) r²SCAN puts the solute on the observed side of the core, as its size alone would, and in GaN it picks the dislocation that gathers more Al, but not the one that gathers more Mg. Binding energies in other hosts, and the charge levels, are unchecked. In 15 repeats, a cell with 1.8 times the atoms changed r²SCAN's binding by 0.025 eV (3%) on average, and by up to 0.08 eV (20%) for a charged dopant in GaAs. In 5, a longer line changed it by 0.016 eV (1%) on average. In 29 random cases, two searches from different seeds, one twice as wide and neither with exchanges of atoms, gave main values within 0.05 eV in 25. For a vacancy and an interstitial in SiC they differed by 0.6 and 0.7 eV (19 and 66%). In 6 cases the energy at some charge differed by over 0.1 eV, so the other charges and the levels are less sure. On 67 bindings in 14 semiconductors, r²SCAN in VASP differed by 0.024 eV (2%) on average, and at most by 0.18 eV (43%), for Cu in InP. That leaves out five in which VASP ended in another spin state, and those in which it gave no value. In 58 tests of r²SCAN, PBEsol and RPBE on small cells, these settings gave forces within 0.5% of those at 600 eV with the default cores.", "doubts": ["A charged defect's binding here includes the electrostatic potential of a charged line, which depends on the distance to the other core, and in a real crystal on its screening.", "Some of these results are doubtful; see the notes after them."], "charge": {"at_the_core": -1, "in_the_perfect_crystal": 1}, "binding_energy_eV": {"r²SCAN": 1.92, "HSE06": 1.78, "dielectric-dependent r²SCAN hybrid": 1.88}, "structures_in_r²SCAN": {"about": "Of the main states. Atoms are given in Å from the guest, with z along the line, and at the core y normal to {111}. The crystal's nearest neighbours are 2.07 Å apart. An interstitial's clean site is the six nearest atoms of the clean cell. A Löwdin charge depends on its basis, and suits only a comparison of the two places.", "clean_core": {"period_ang": 6.77, "in_6.77_ang_of_line": {"rings_of_3_4_5_or_7_atoms": {"5": 3}, "atoms_without_their_four_usual_neighbours": {"As bonded to 1 As and 3 B": 2}}, "shortest_and_longest_bonds_ang": {"B–As": [2.01, 2.19], "As–As": [2.6, 2.6]}, "least_and_greatest_bond_angle_deg": [93, 125]}, "at_the_core": {"ang_from_the_core's_middle": 0.3, "side": "level with its middle", "clean_site's_Voronoi_volume_percent_over_the_crystal's": 4.7, "electron's_potential_energy_at_the_clean_site_over_the_far_atoms'_eV": -0.42, "nearest_atoms": "3 B + 2 As at 2.15–2.64 Å", "host_atoms_that_moved_over_0.3_bonds": 2, "Lowdin_charge_e": 0.82, "moment_added_to_the_cell_muB": 0.0, "charge_correction_eV": 0.09, "atoms": ["Cu 0.00 0.00 0.00", "B -1.61 0.30 -1.40", "B 1.87 0.27 1.31", "As 0.14 -0.60 2.21", "As 0.16 -0.60 -2.25", "B -1.69 0.29 2.01", "As -2.66 -0.42 0.28", "B 2.00 0.26 -2.09", "As -1.38 2.37 -1.10", "As 2.94 -0.42 -0.36", "As 1.72 2.33 1.01", "B 0.13 -2.59 1.68", "B 0.17 -2.59 -1.78", "B 0.66 3.00 -0.79", "As 1.10 -3.20 -0.08", "As -1.39 2.35 2.30", "B -2.72 -2.51 0.13"]}, "in_the_perfect_crystal": {"nearest_atoms": "4 B + 6 As at 2.13–2.49 Å", "host_atoms_that_moved_over_0.3_bonds": 0, "Lowdin_charge_e": 0.99, "moment_added_to_the_cell_muB": 0.0, "charge_correction_eV": 0.09, "atoms": ["Cu 0.00 0.00 0.00", "B 1.01 -0.71 -1.74", "B 1.01 -0.71 1.75", "B -2.01 -0.71 0.00", "B 0.00 2.14 0.00", "As -1.02 -1.43 -1.75", "As 1.01 1.44 -1.75", "As 2.03 -1.43 0.00", "As -1.02 -1.43 1.76", "As 1.01 1.44 1.76", "As -2.03 1.44 0.00"]}}, "notes_on_the_results": {"doubts": ["In r²SCAN the clean cell would itself take up charge at that Fermi level, so the neutral line isn't the true reference there."]}, "run_times": ["r²SCAN relaxation of the host alone in the dipole's cell, with a search for lower electronic states, in our DFT code (576 atoms): 33 s on one H100.", "a search of a defect's sites and shapes, with the learned potential PET-MAD, 2 runs (576 atoms): 327 to 598 s each on 16 vCPUs (AMD EPYC, Intel Xeon).", "r²SCAN relaxation of the defect in the dipole's cell, with a search for lower electronic states, in our DFT code, 18 runs (577 atoms): 27 to 41 s each on one H100.", "relaxations with a learned potential, and not DFT, 12 runs (577 atoms): 6 to 25 s each on one shared H100.", "r²SCAN relaxation of the host after the guest has left, in the dipole's cell, with a search for lower electronic states, in our DFT code (576 atoms): 32 s on one H100.", "HSE06 single point of the defect in the dipole's cell, with a search for lower electronic states, in our DFT code, 3 runs (577 atoms): 41 to 52 s each on one H100.", "HSE06 single point of the host alone in the dipole's cell, with a search for lower electronic states, in our DFT code (576 atoms): 39 s on one H100.", "r²SCAN relaxation of carriers that the clean core traps, in the dipole's cell, with a search for lower electronic states, in our DFT code, 2 runs (576 atoms): 25 to 28 s each on one H100.", "HSE06 single point of carriers that the clean core traps, in the dipole's cell, with a search for lower electronic states, in our DFT code (576 atoms): 38 s on one H100.", "dielectric-dependent r²SCAN hybrid single point of the defect in the dipole's cell, with a search for lower electronic states, in our DFT code (577 atoms): 71 s on one H100.", "dielectric-dependent r²SCAN hybrid single point of the host alone in the dipole's cell, with a search for lower electronic states, in our DFT code (576 atoms): 48 s on one H100.", "r²SCAN relaxation of the host alone in the perfect supercell, with a search for lower electronic states, in our DFT code (576 atoms): 20 s on one H100.", "r²SCAN relaxation of the defect in the perfect supercell, with a search for lower electronic states, in our DFT code, 2 runs (577 atoms): 27 to 33 s each on one H100.", "HSE06 single point of the defect in the perfect supercell, with a search for lower electronic states, in our DFT code (577 atoms): 43 s on one H100.", "HSE06 single point of the host alone in the perfect supercell, with a search for lower electronic states, in our DFT code (576 atoms): 38 s on one H100.", "dielectric-dependent r²SCAN hybrid single point of the defect in the perfect supercell, with a search for lower electronic states, in our DFT code (577 atoms): 51 s on one H100.", "dielectric-dependent r²SCAN hybrid single point of the host alone in the perfect supercell, with a search for lower electronic states, in our DFT code (576 atoms): 47 s on one H100."]}